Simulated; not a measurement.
{"material": "amorphous Ta₅₄Nb₃₆Si₁₀ oxide", "nominal_atomic_percent": {"Nb": 10.43, "O": 71.01, "Si": 2.9, "Ta": 15.65}, "how_its_cells_were_made": "The learned potential PET-MAD-S 1.6 cooled 6 melts of about 100 atoms (starting temperature 3900 to 4400 K) at 87 to 98 K/ps, with its pressure corrected to DFT's, to 45% of their starting temperature, and then to 300 K in a few ps. VASP, in r²SCAN+rVV10 without spin, then relaxed each glass's atoms and volume at 0 K. Springs kept the hot anions from pairing. So fast a quench leaves more disorder than a real glass has, and the composition may really crystallise or unmix.", "cell": "Number 4 of 6. One cell's values scatter about the glass's.", "atoms_in_the_cell": {"Nb": 11, "O": 71, "Si": 3, "Ta": 15}, "structure": {"method": "A learned potential's quench, last relaxed in r²SCAN+rVV10 by our DFT code.", "cubic_cell_side_angstrom": 11.394, "positions_angstrom": {"Nb": [[4.75, 2.94, 6.82], [5.11, 7.88, 1.42], [5.05, 0.03, 5.65], [7.03, 2.72, 1.21], [4.22, 2.22, 3.32], [1.29, 4.31, 2.11], [9.61, 1.04, 3.58], [3.55, 8.46, 4.33], [8.78, 6.99, 3.94], [6.13, 5.01, 9.0], [10.81, 4.2, 5.43]], "O": [[4.14, 5.01, 9.78], [0.52, 4.33, 3.74], [9.19, 6.7, 10.7], [10.32, 10.91, 4.5], [1.15, 6.23, 1.68], [6.87, 7.75, 0.97], [3.1, 8.18, 2.33], [9.01, 1.69, 8.19], [0.76, 2.93, 6.16], [8.01, 4.28, 0.8], [2.69, 4.3, 0.66], [6.87, 0.15, 9.03], [7.89, 4.13, 9.39], [5.46, 3.5, 0.41], [5.29, 8.79, 3.2], [7.99, 8.84, 3.61], [8.91, 6.52, 2.19], [0.35, 9.23, 6.29], [4.91, 10.63, 7.42], [5.98, 1.57, 6.43], [1.43, 4.51, 8.1], [6.37, 5.81, 10.72], [4.9, 6.46, 8.11], [0.65, 1.13, 11.26], [4.75, 9.4, 0.35], [8.5, 10.05, 7.77], [3.15, 3.67, 3.1], [3.98, 6.99, 11.26], [1.7, 6.2, 9.91], [2.04, 11.21, 9.49], [3.27, 1.12, 2.19], [1.72, 8.06, 4.63], [0.47, 5.8, 5.77], [1.42, 10.85, 3.6], [10.8, 4.59, 9.7], [5.04, 4.55, 6.0], [10.82, 0.53, 2.07], [6.77, 10.46, 1.5], [8.99, 2.15, 1.91], [7.1, 5.54, 7.44], [1.73, 8.56, 11.04], [2.44, 7.25, 7.53], [2.25, 10.53, 0.86], [11.07, 4.06, 1.02], [7.89, 0.44, 3.65], [10.3, 7.97, 4.55], [5.24, 0.14, 3.7], [6.86, 1.27, 0.14], [4.94, 5.99, 1.89], [3.62, 10.04, 5.21], [8.42, 10.7, 10.75], [4.63, 11.39, 10.43], [11.28, 6.77, 8.16], [5.55, 3.3, 8.48], [10.8, 11.22, 9.28], [9.76, 2.28, 10.58], [1.04, 2.33, 2.01], [4.3, 7.12, 5.31], [6.04, 2.67, 2.85], [3.03, 2.54, 7.53], [0.7, 2.04, 8.71], [6.45, 8.17, 6.94], [6.59, 10.38, 5.48], [3.66, 8.78, 9.31], [9.44, 5.37, 4.71], [3.9, 1.81, 5.14], [7.05, 6.57, 4.74], [6.39, 9.18, 9.67], [9.94, 4.07, 7.16], [9.95, 2.52, 4.57], [0.19, 8.93, 2.41]], "Si": [[1.47, 2.97, 7.6], [0.7, 0.7, 9.67], [0.53, 5.5, 9.03]], "Ta": [[1.49, 0.39, 1.98], [5.94, 6.5, 6.25], [6.79, 10.24, 3.35], [10.63, 2.26, 0.83], [9.48, 3.4, 8.9], [3.21, 10.14, 10.54], [8.01, 6.2, 0.45], [6.43, 10.73, 10.95], [3.38, 6.89, 9.28], [4.34, 5.01, 0.33], [8.9, 11.37, 9.04], [0.12, 9.46, 4.38], [1.47, 8.04, 1.38], [6.55, 9.82, 7.92], [0.84, 7.4, 6.66]]}}, "density": {"method": "The volume that VASP's r²SCAN+rVV10 gave after the learned potential's quench.", "known_error": "It was 4% from the measured density (root mean square) in 45 oxide glasses and dense films.", "g_per_cm3": 5.56}, "thermal_conductivity": {"method": "Calculated by the harmonic theory of Allen and Feldman, in r²SCAN+rVV10 without spin, by our plane-wave PAW DFT code. That relaxed the cell's atoms again at its volume, to 0.003 eV/Å, and found its force constants by perturbation theory, at 500 eV and Γ. They were interpolated to 4×4×4 wavevectors, with the long-ranged forces of the Born charges. A mode's diffusivity sums its couplings to the others by the heat flux, and we gave that sum's delta function a Gaussian's standard deviation of 1.1 meV, which is four spacings of the lower half of the modes. The modes have Bose–Einstein statistics, and the structure is frozen at every temperature. Anharmonicity, the long free paths of sound waves, any electrons' heat and a film's interfaces are left out.", "known_error": "It usually reads low, and it failed its check on films. For about 55 bulk oxide glasses at room temperature, it gave a median 0.8 of the measured value, and 0.65 to 1.1 for eight in ten. About a quarter of those were measured as diffusivities, which we multiplied by our own heat capacities. For 19 oxide and nitride films the median was 0.8 too, but that range was 0.5 to 1.6, and it predicted the changes between one laboratory's films no better than assuming none. In–Zn and In–Ga–Zn oxides read 0.45 to 0.75, and no oxide of Hf or Zr could be checked. Other temperatures are nearly unchecked, and the cold values can be much lower still, as Si₃N₄'s was at 100 K.", "at_300_k_w_per_m_k": 0.625, "along_x_y_and_z_at_300_k_w_per_m_k": [0.597, 0.659, 0.617], "by_temperature_w_per_m_k": {"100 K": 0.331, "150 K": 0.445, "200 K": 0.524, "250 K": 0.582, "300 K": 0.625, "400 K": 0.681, "500 K": 0.714, "600 K": 0.735}}, "dielectric_response": {"method": "Perturbation theory in r²SCAN+rVV10 by our DFT code, on a shifted 2×2×2 mesh, with the ions' part from the harmonic modes at Γ. One soft mode can dominate that part in a cell.", "known_error": "These weren't themselves checked against measurements. In 356 oxide cells both constants were a median 2% above those of a method in VASP, whose static constant erred by about 25% against measured oxides. That one was 1.6 to 1.8 times too high for five of nine films with much La or Zr, and only 0.4 to 0.6 of the four highest measured constants, those of Nb₂O₅, SrTa₂O₆, LaLuO₃ and a bismuth borate.", "electronic_dielectric_constant": 4.02, "static_dielectric_constant": 18.4, "mean_born_charges_e": {"Nb": 6.18, "O": -2.39, "Si": 3.95, "Ta": 6.01}}, "run_times": ["r²SCAN+rVV10 relaxation, perturbation theory with a field and Allen–Feldman sums in our DFT code (100 atoms): 623 s on 16 vCPUs (AMD EPYC)."]}